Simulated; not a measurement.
{"formula": "Cs3Ce2YS6", "space_group": "C2/m", "property": "band gap", "method": {"name": "HSE06, without phonons or spin–orbit coupling", "program": "dft", "known_error": "We have no test on such magnets, and in our tests on 44 magnetic insulators of 3d metals HSE06 missed the measured gap by 0.7 eV on average."}, "notes": ["The least direct gap is taken within one spin.", "Coordinates of k are in the reciprocal axes of the conventional cell.", "The remaining notes are on the crystal's structure and ground state.", "r²SCAN leaves the 4f electron of trivalent Ce at the Fermi level, which can make an insulator a metal. A partly filled 4f shell has several states in r²SCAN, and a calculation can end in one that is up to 0.1 eV per atom above the lowest.", "r²SCAN+rVV10 can choose the wrong magnetic order, or give one to a crystal that really has none."], "caution": "The crystal's structure or ground state is in some doubt; see the notes after the results.", "structure": {"cell": {"a": 7.261, "b": 12.575, "c": 8.383, "beta": 106.78}, "sites": [["Cs", "2a", 0, 0, 0], ["Cs", "4g", 0, 0.3317, 0], ["Ce", "4h", 0, 0.1665, 0.5], ["Y", "2d", 0, 0.5, 0.5], ["S", "4i", 0.2386, 0, 0.6867], ["S", "8j", 0.2238, 0.3381, 0.6858]], "relaxed_in": "r²SCAN+rVV10", "starting_structure": "a calculated one from the Alexandria database"}, "values": {"band_gap_eV": 2.79, "gap_type": "indirect, but nearly direct", "valence_top_at": "Γ", "conduction_bottom_at": "zone-boundary point k = (0, 1, 0)", "least_direct_gap_eV": 2.81, "least_direct_gap_at": "zone-boundary point k = (0, 1, 0)"}, "ground_state": {"method": "r²SCAN+rVV10", "program": "dft", "energy_above_hull_meV_per_atom": 6, "band_gap_eV": 0.6, "magnetic_order": "ferromagnetic", "kind_of_order_is_decided_in_this_method": false}, "notes_on_the_results": {"notes": ["Both edges belong to the majority spin.", "The remaining notes are on the crystal's structure and ground state.", "The magnetic order is undecided, since the lowest states are too close to rank with confidence.", "The gap depends on the order: in r²SCAN+rVV10 and on the same k-points, another state, with opposed spins and no net moment, has a gap that is 0.09 eV wider."]}, "run_times": {"this_property": ["HSE06 single point with band energies (12 atoms, 3×3×3 k-mesh, bands at 5 k-points, spin-polarised): 5.5 min on 16 vCPUs (Intel Xeon)."]}}